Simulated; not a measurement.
{"formula": "Yb2FeSbO7", "space_group": "Imma", "property": "electric field gradients and quadrupole couplings", "method": {"name": "r²SCAN+U (U = 2.5 eV on Fe)", "program": "dft", "known_error": "In our tests on 74 crystals, none a known magnet or with a U, 83 quadrupole couplings lay typically 10% from the measured ones, but small ones can be far off, and in four salts with nearly degenerate d orbitals Fe's Mössbauer splittings were mostly 1.6 to 3 times too large."}, "notes": ["The gradients are for atoms at rest. Vzz is the tensor's principal value of largest size. A coupling is the size of eQVzz/h, for the isotope's tabulated quadrupole moment Q (Stone, IAEA, INDC(NDS)-0833, 2021). A site's number counts its element's sites in the structure's order.", "Spin–orbit coupling is left out, which can move the gradients at and beside Yb and Sb. In our tests it moved some heavy elements' by next to nothing, and Bi's in Bi₂Se₃ by over half.", "The gradients are those of the magnetic state, whose order, uneven filling of the orbitals or slight distortion can give a site a gradient or an asymmetry that the structure's symmetry forbids. Where it makes a site's atoms differ, the largest is given. An NQR line leaves out the hyperfine field of that order, which would split it.", "The remaining notes are on the crystal's structure and ground state.", "r²SCAN binds trivalent Yb too weakly, by about 0.6 eV for each Yb atom beyond its usual error, and divalent YbCl₂ by 0.4, in our tests against measurement. It also puts Yb's filled 4f levels too high, which narrows the gap of a compound of divalent Yb or closes it.", "The ground state's two gaps alone don't show whether spin–orbit coupling has inverted the bands.", "Beside the open 4f shell of trivalent Ce, Eu or Yb, the gap in r²SCAN+U usually opens at the 4f levels, and was 4 to 8 times too narrow in our tests on five oxides.", "r²SCAN+U can choose the wrong magnetic order, or give one to a crystal that really has none."], "caution": "Some of these results are doubtful; see the notes after them.", "values": {"sites": {"Yb1": {"Vzz_1e21_V_per_m2": null}, "Yb2": {"Vzz_1e21_V_per_m2": null}, "Fe": {"Vzz_1e21_V_per_m2": 6.1, "asymmetry": 0.91}, "Sb": {"Vzz_1e21_V_per_m2": 13.4, "asymmetry": 0.38, "Vzz_axis": "along b", "isotope": "121Sb", "quadrupole_coupling_size_MHz": 176, "highest_NQR_line_MHz": 51.4}, "O1": {"Vzz_1e21_V_per_m2": -0.032, "asymmetry": 0.11, "isotope": "17O", "quadrupole_coupling_size_MHz": 0.02, "highest_NQR_line_MHz": 0.006}, "O2": {"Vzz_1e21_V_per_m2": -6.87, "asymmetry": 0.62, "isotope": "17O", "quadrupole_coupling_size_MHz": 4.25, "highest_NQR_line_MHz": 1.2}, "O3": {"Vzz_1e21_V_per_m2": -2.88, "asymmetry": 0.57, "isotope": "17O", "quadrupole_coupling_size_MHz": 1.78, "highest_NQR_line_MHz": 0.505}, "O4": {"Vzz_1e21_V_per_m2": 6.75, "asymmetry": 0.57, "isotope": "17O", "quadrupole_coupling_size_MHz": 4.18, "highest_NQR_line_MHz": 1.19}}}, "structure": {"cell": {"a": 7.118, "b": 7.264, "c": 10.134}, "sites": [["Yb", "4a", 0, 0, 0], ["Yb", "4c", 0.25, 0.25, 0.25], ["Fe", "4d", 0.25, 0.25, 0.75], ["Sb", "4b", 0, 0, 0.5], ["O", "4e", 0, 0.25, 0.1271], ["O", "4e", 0, 0.25, 0.4203], ["O", "4e", 0, 0.25, 0.8396], ["O", "16j", 0.2058, 0.0347, 0.626]], "relaxed_in": "r²SCAN+U (U = 2.5 eV on Fe)", "starting_structure": "a calculated one from the Alexandria database"}, "ground_state": {"method": "r²SCAN+U", "program": "dft", "energy_above_hull_meV_per_atom": 1, "magnetic_order": "ferrimagnetic", "kind_of_order_is_decided_in_this_method": false}, "notes_on_the_results": {"notes": ["In 10²¹ V/m², Vzz comes out as −17.5 (asymmetry 0.12) at Yb1 and −21.0 (asymmetry 0.22) at Yb2. That isn't given as a value, since the f shell may be partly filled, and this calculation can't be relied on for which of its orbitals are filled.", "By Löwdin's projections, Sb's p orbital along the axis of Vzz holds 0.58 electrons, and the two across it 0.59 each on average. These counts move charge from anions to cations, so they compare only between sites with like neighbours, and to about 0.03 electron. In our tests an imbalance of under 0.2 electron followed the gradient poorly.", "Where the asymmetry is near 1, Vzz's sign and axis say little.", "The remaining notes are on the crystal's structure and ground state.", "The magnetic order is undecided, since the lowest states are too close to rank with confidence.", "The electrons with a U may settle in several states, and this is the lowest that a search found in this cell."]}, "run_times": {"this_property": ["r²SCAN+U single point with electric field gradients, 2 runs (22 atoms, spin-polarised): 11 min (7×7×7 k-mesh) and 12 min (9×9×9 k-mesh) on 16 vCPUs (Intel Xeon).", "r²SCAN+U single point (22 atoms, 384 k-points, spin-polarised): 9.5 min on 16 vCPUs (Intel Xeon).", "Together these used 8.5 vCPU-hours."]}}